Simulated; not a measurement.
{"material": "amorphous SiO₂/largely crystalline HfO₂ with an oxide layer of 50% Ba and 50% Tl, at 10.9×10¹⁴ cations/cm²", "family": "thinner and thicker dipole layers between amorphous silica and largely crystalline hafnia", "design": {"dopant": "Tl", "codopant": "Ba", "share": 50, "cations": 12}, "added_cations_1e14_per_cm2": {"Ba": 5.44, "Tl": 5.44}, "method": "Learned potentials made this structure. NEP89 quenched the two films, and PET-MAD relaxed them, and then, with every mass set to 25 u, melted the middle of the stack at 5000 K, held it at 3200 K for 4.5 ps, cooled it to 1400 K in 9 ps and then to 100 K, and relaxed it. r²SCAN at 500 eV (PAW, Γ point, dipole correction) then relaxed it for up to 12 steps, towards 0.12 eV/Å. Atoms tagged 0 stayed where the potentials put them, and those tagged 2 moved as one body. The undoped stacks' and crystalline oxides' values were calculated beforehand in the DFT code, with the same PAW files. A threshold shift is the vacuum step of a blank, which is the same stack with a layer of HfO₂, less this stack's. The blank's layer has as many cations as this one. What HSE06 adds to the blank is taken from a blank with eight. No cell was tested for whether bonds still join the silica to the hafnia.", "check_against_measurements": "At this dose the method failed its check. With La, Al and Y, mean shifts from the blank were 0.37 V off, where predicting no shift gives 0.29, though the three came out in the measured order. From the stack with no layer, which wasn't the check's zero, they were 0.20 V off. The measured values were interpolated or scaled from other doses, and the other elements and quantities are unchecked at this one. No measured shift was compared for Ba. No measured shift was compared for Tl.", "limits": "There is no silicon channel, gate metal or fixed charge, and the layer was put at the interface by hand. The potentials have no explicit long-range electrostatics. PET-MAD's energies favour large dipoles more than r²SCAN's do, so it probably exaggerates differences between layers. The slab's free faces can set its gap. The melt's height is fixed by an assumed volume for each oxide, which the added thickness mostly repeats.", "note": "This is one small glass. Its step scatters from glass to glass by 0.6 to 1.2 V, depending on the layer, so only the mean of many is a prediction. A state's shares are as the DFT code divides it among the atoms, and another division would give other shares.", "zero_of_the_shifts": "The blank only adds HfO₂ to HfO₂, which should shift nothing, yet its vacuum step lies 0.41 ± 0.05 V from that of the stack with no layer, for an unknown cause. So the zero of these shifts is unsure by about that much, and those from the blank were mostly more negative than the measured ones.", "threshold_shift_of_all_cells_V": {"mean": -1.543, "standard_error": 0.081, "cells": 124, "mean_from_the_stack_with_no_layer": -1.138}, "r2SCAN": {"vacuum_step_hafnia_less_silica_eV": -0.025, "slab_gap_eV": 3.099, "highest_filled_state_shares": {"O": 0.65, "Si": 0.0, "Hf": 0.04, "Ba": 0.01, "Tl": 0.3}, "lowest_empty_state_shares": {"O": 0.3, "Si": 0.01, "Hf": 0.01, "Ba": 0.18, "Tl": 0.51}, "threshold_shift_V": -1.072, "largest_force_left_eV_per_angstrom": 0.078, "dopants": {"Ba": {"effective_coordination_number": 4.52, "oxygen_bond_angstrom": 2.659, "share_of_its_oxygens_on_Si": 0.5, "share_of_its_oxygens_on_Hf": 0.58}, "Tl": {"effective_coordination_number": 3.13, "oxygen_bond_angstrom": 2.59, "share_of_its_oxygens_on_Si": 0.6, "share_of_its_oxygens_on_Hf": 0.4}}, "Si_O_Si_bridges": 42, "oxygens_on_one_Si": 12, "O_O_bonds": 0}, "structure_from_the_learned_potentials": {"cell_angstrom": [10.5, 10.5, 31.0], "elements": "O O Si O Si Si Si O O O O Si O O O O O O O Si O Si O Si O Si Si O O Si O Si O O O O O Si O O Si O Si Si O O Si O O O O Si Si O O O Si O Si O O O O O O O O Si O Si Si O O O O O Hf O O Hf Hf Hf O O Hf O O O O O Hf O O Hf Hf Hf Hf O O O O O Hf O Hf O O O Hf O O O O O O O Hf Hf Hf Hf Hf O Hf Hf O O O O O O Hf O O Hf O O O Hf O O Hf O O O O O Ba Tl Ba Tl Ba O Tl Ba O Ba Tl O Tl O Tl O O O Ba", "tags": "101011100100100101101010100100100100001110111010000001001110011101100010112121111111211222211212121111211221211222221111112121111111211112211111111111111111111111111", "positions_angstrom": [[9.982, 7.361, 9.973], [4.858, 1.587, 7.494], [5.038, 6.965, 9.369], [4.294, 5.002, 6.572], [0.971, 4.238, 10.635], [3.586, 2.601, 11.152], [4.855, 5.224, 11.659], [9.667, 4.363, 5.977], [8.791, 8.791, 8.12], [4.774, 3.682, 11.068], [9.619, 6.216, 7.64], [8.195, 3.984, 6.598], [1.963, 10.367, 12.62], [8.882, 0.385, 5.026], [7.023, 5.058, 6.241], [10.362, 3.348, 9.857], [2.601, 3.229, 5.761], [2.106, 3.255, 11.224], [7.918, 2.368, 10.415], [2.325, 1.642, 5.862], [4.69, 6.246, 18.982], [7.65, 1.052, 5.871], [1.155, 7.695, 11.854], [9.894, 7.629, 8.376], [6.351, 5.816, 11.73], [5.708, 5.776, 6.829], [1.197, 8.036, 6.101], [7.488, 0.458, 15.196], [0.794, 8.129, 7.698], [0.125, 5.529, 6.546], [5.834, 8.213, 10.022], [8.999, 10.402, 8.126], [2.305, 1.253, 7.465], [1.438, 5.613, 9.876], [0.942, 1.291, 5.119], [7.701, 0.554, 7.423], [5.988, 5.991, 8.417], [3.509, 1.893, 8.371], [6.733, 0.102, 10.696], [4.177, 5.317, 13.092], [3.539, 0.121, 12.753], [0.524, 9.231, 5.248], [5.887, 9.283, 11.262], [0.554, 6.567, 10.941], [7.542, 4.011, 13.158], [8.339, 3.732, 8.194], [8.043, 0.782, 16.689], [3.242, 3.494, 8.381], [4.696, 9.592, 6.937], [5.389, 7.23, 6.168], [7.774, 2.646, 5.818], [4.857, 0.524, 6.236], [4.173, 8.086, 6.845], [8.406, 4.882, 10.651], [3.883, 7.493, 8.339], [3.593, 0.827, 5.253], [8.733, 3.603, 9.75], [4.318, 9.76, 11.547], [7.829, 5.253, 12.151], [1.544, 5.079, 7.206], [6.196, 0.616, 5.338], [8.837, 0.622, 12.234], [3.875, 1.728, 12.482], [8.644, 6.394, 12.94], [0.556, 6.672, 5.48], [9.259, 0.307, 9.65], [4.194, 6.192, 10.52], [10.387, 0.167, 5.605], [2.803, 8.039, 5.984], [2.924, 4.26, 6.976], [8.207, 0.812, 10.781], [10.269, 0.291, 7.216], [2.64, 2.753, 23.262], [8.55, 0.98, 23.174], [6.159, 4.467, 24.151], [2.622, 7.953, 17.44], [1.884, 6.214, 25.128], [5.103, 6.219, 22.691], [10.071, 6.206, 20.495], [1.521, 6.198, 21.416], [3.7, 0.894, 19.346], [1.728, 6.176, 16.991], [8.251, 0.94, 19.482], [8.546, 8.036, 23.185], [9.57, 0.965, 24.906], [8.158, 8.176, 19.427], [10.142, 9.725, 20.552], [6.158, 0.967, 24.158], [8.356, 2.715, 25.252], [3.214, 7.965, 25.089], [7.047, 6.22, 23.533], [1.6, 6.372, 15.066], [3.155, 7.942, 21.3], [1.885, 9.711, 25.131], [4.143, 7.956, 23.237], [7.048, 2.716, 23.533], [1.644, 2.703, 21.413], [8.354, 6.209, 25.248], [5.659, 1.016, 19.862], [2.452, 2.592, 19.522], [7.62, 9.744, 21.506], [0.63, 7.95, 21.943], [9.571, 4.466, 24.893], [3.785, 0.942, 17.393], [3.534, 7.85, 19.27], [3.21, 0.963, 25.079], [0.133, 2.707, 24.189], [2.672, 4.444, 17.423], [7.048, 9.717, 23.536], [8.564, 4.368, 23.169], [2.624, 6.212, 23.255], [8.353, 9.711, 25.258], [0.132, 6.213, 24.192], [0.132, 9.711, 24.201], [6.157, 7.967, 24.16], [0.845, 4.46, 25.965], [4.148, 4.474, 23.231], [4.163, 0.966, 23.239], [6.95, 2.598, 19.321], [9.087, 4.512, 21.163], [6.917, 9.82, 19.535], [10.38, 5.909, 17.342], [9.57, 7.965, 24.901], [9.097, 7.866, 21.201], [3.212, 4.467, 25.077], [2.318, 9.798, 19.53], [3.164, 0.935, 21.422], [2.636, 9.669, 23.279], [7.638, 2.708, 21.433], [5.176, 3.422, 18.809], [3.611, 4.566, 19.248], [5.101, 9.704, 22.696], [0.844, 0.965, 25.975], [9.234, 0.994, 21.244], [5.104, 2.724, 22.698], [7.448, 2.199, 17.322], [3.185, 4.486, 21.282], [1.883, 2.712, 25.126], [0.843, 7.96, 25.973], [10.182, 2.696, 20.477], [1.601, 9.716, 21.459], [9.671, 0.786, 16.758], [0.69, 0.977, 22.003], [0.632, 4.444, 21.919], [6.548, 8.822, 12.623], [3.595, 1.511, 9.926], [10.43, 9.187, 18.04], [0.399, 1.542, 13.511], [6.522, 1.725, 13.347], [6.11, 5.434, 14.693], [8.821, 8.82, 13.507], [2.114, 6.198, 19.465], [10.144, 4.981, 14.506], [5.098, 9.541, 16.323], [7.78, 6.196, 21.613], [2.995, 7.568, 13.484], [1.67, 9.655, 10.198], [4.183, 10.237, 14.145], [7.336, 6.224, 18.101], [0.277, 5.144, 11.839], [4.372, 2.878, 16.29], [7.399, 9.991, 17.534], [5.049, 9.149, 19.012], [8.194, 4.223, 19.322], [10.312, 3.211, 17.898]]}, "structure_after_r2SCAN": {"cell_angstrom": [10.5, 10.5, 31.0], "elements": "O O Si O Si Si Si O O O O Si O O O O O O O Si O Si O Si O Si Si O O Si O Si O O O O O Si O O Si O Si Si O O Si O O O O Si Si O O O Si O Si O O O O O O O O Si O Si Si O O O O O Hf O O Hf Hf Hf O O Hf O O O O O Hf O O Hf Hf Hf Hf O O O O O Hf O Hf O O O Hf O O O O O O O Hf Hf Hf Hf Hf O Hf Hf O O O O O O Hf O O Hf O O O Hf O O Hf O O O O O Ba Tl Ba Tl Ba O Tl Ba O Ba Tl O Tl O Tl O O O Ba", "tags": "101011100100100101101010100100100100001110111010000001001110011101100010112121111111211222211212121111211221211222221111112121111111211112211111111111111111111111111", "positions_angstrom": [[10.052, 7.362, 9.969], [4.858, 1.587, 7.494], [5.039, 6.963, 9.376], [4.294, 5.002, 6.572], [1.018, 4.219, 10.628], [3.65, 2.586, 11.157], [4.952, 5.188, 11.627], [9.667, 4.363, 5.977], [8.791, 8.791, 8.12], [4.842, 3.656, 11.016], [9.619, 6.216, 7.64], [8.195, 3.984, 6.598], [1.987, 10.445, 12.673], [8.882, 0.385, 5.026], [7.023, 5.058, 6.241], [10.402, 3.311, 9.864], [2.601, 3.229, 5.761], [2.165, 3.245, 11.223], [7.932, 2.375, 10.413], [2.325, 1.642, 5.862], [5.091, 6.055, 19.165], [7.65, 1.052, 5.871], [1.346, 7.66, 11.787], [9.894, 7.629, 8.376], [6.435, 5.805, 11.627], [5.708, 5.776, 6.829], [1.197, 8.036, 6.101], [7.627, 0.362, 15.266], [0.794, 8.129, 7.698], [0.125, 5.529, 6.546], [5.807, 8.233, 10.023], [8.999, 10.402, 8.126], [2.305, 1.253, 7.465], [1.475, 5.573, 9.828], [0.942, 1.291, 5.119], [7.701, 0.554, 7.423], [5.988, 5.991, 8.417], [3.509, 1.893, 8.371], [6.72, 0.105, 10.726], [4.328, 5.245, 13.084], [3.575, 0.132, 12.817], [0.524, 9.231, 5.248], [5.871, 9.286, 11.282], [0.646, 6.554, 10.914], [7.61, 4.082, 13.166], [8.339, 3.732, 8.194], [8.297, 0.579, 16.744], [3.242, 3.494, 8.381], [4.696, 9.592, 6.937], [5.389, 7.23, 6.168], [7.774, 2.646, 5.818], [4.857, 0.524, 6.236], [4.173, 8.086, 6.845], [8.507, 4.885, 10.645], [3.883, 7.493, 8.339], [3.593, 0.827, 5.253], [8.772, 3.594, 9.75], [4.302, 9.755, 11.58], [7.913, 5.302, 12.13], [1.544, 5.079, 7.206], [6.196, 0.616, 5.338], [8.827, 0.638, 12.246], [3.96, 1.726, 12.492], [8.709, 6.477, 12.868], [0.556, 6.672, 5.48], [9.237, 0.303, 9.654], [4.223, 6.168, 10.53], [10.387, 0.167, 5.605], [2.803, 8.039, 5.984], [2.924, 4.26, 6.976], [8.193, 0.818, 10.793], [10.269, 0.291, 7.216], [3.037, 2.51, 23.393], [8.938, 0.728, 23.299], [6.548, 4.225, 24.282], [3.004, 7.748, 17.552], [2.273, 5.971, 25.258], [5.498, 5.979, 22.822], [10.468, 5.976, 20.62], [1.911, 5.97, 21.549], [4.101, 0.644, 19.504], [2.148, 5.948, 17.11], [8.66, 0.681, 19.576], [8.93, 7.803, 23.312], [9.958, 0.722, 25.036], [8.549, 7.954, 19.515], [10.537, 9.487, 20.681], [6.546, 0.724, 24.289], [8.744, 2.472, 25.383], [3.603, 7.723, 25.22], [7.436, 5.977, 23.663], [2.005, 6.184, 15.179], [3.534, 7.715, 21.425], [2.274, 9.468, 25.262], [4.534, 7.715, 23.379], [7.437, 2.473, 23.664], [2.042, 2.464, 21.545], [8.742, 5.966, 25.379], [6.069, 0.805, 19.982], [2.866, 2.37, 19.663], [8.0, 9.498, 21.608], [1.004, 7.715, 22.085], [9.96, 4.223, 25.024], [4.2, 0.842, 17.548], [3.908, 7.636, 19.399], [3.599, 0.72, 25.21], [0.522, 2.464, 24.32], [3.126, 4.242, 17.533], [7.437, 9.474, 23.667], [8.947, 4.121, 23.296], [3.015, 5.976, 23.386], [8.742, 9.468, 25.389], [0.521, 5.97, 24.323], [0.52, 9.468, 24.332], [6.546, 7.724, 24.29], [1.234, 4.218, 26.096], [4.541, 4.234, 23.373], [4.558, 0.725, 23.386], [7.358, 2.37, 19.475], [9.498, 4.281, 21.3], [7.29, 9.589, 19.626], [10.789, 5.602, 17.396], [9.959, 7.723, 25.032], [9.475, 7.634, 21.326], [3.601, 4.224, 25.208], [2.679, 9.582, 19.651], [3.563, 0.694, 21.549], [3.03, 9.432, 23.411], [8.049, 2.453, 21.549], [5.615, 3.259, 18.968], [4.015, 4.367, 19.402], [5.494, 9.462, 22.827], [1.233, 0.723, 26.105], [9.623, 0.752, 21.371], [5.502, 2.483, 22.824], [7.795, 1.989, 17.456], [3.576, 4.265, 21.418], [2.272, 2.469, 25.256], [1.232, 7.717, 26.104], [10.592, 2.448, 20.595], [1.988, 9.477, 21.597], [9.927, 0.526, 16.723], [1.073, 0.74, 22.143], [1.022, 4.208, 22.053], [6.518, 8.792, 12.637], [3.628, 1.505, 9.92], [10.742, 9.011, 18.16], [0.438, 1.65, 13.442], [6.616, 1.773, 13.471], [6.226, 5.511, 14.699], [8.784, 8.869, 13.559], [2.497, 5.971, 19.575], [10.347, 5.11, 14.66], [5.262, 9.424, 16.394], [8.177, 5.956, 21.74], [3.164, 7.501, 13.484], [1.701, 9.683, 10.262], [4.221, 10.215, 14.198], [7.78, 5.95, 18.188], [0.364, 5.148, 11.835], [4.957, 2.777, 16.551], [7.67, 9.784, 17.586], [5.373, 8.997, 19.129], [8.624, 3.985, 19.447], [10.684, 2.951, 18.016]]}, "run_times": ["melt and quench of 2 cells with the learned potential PET-MAD, 64 runs (165 atoms): 3,746 to 5,618 s each on 4 vCPUs (AMD EPYC).", "r²SCAN relaxation, 124 runs (165 atoms): 135 to 843 s each on 16 vCPUs (AMD EPYC, Intel Xeon).", "HSE06 single point, 4 runs (165 atoms): 507 to 550 s each on 16 vCPUs (AMD EPYC)."]}